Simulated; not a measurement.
{"formula": "LuAgSi", "space_group": "P-62m", "property": "Bader charges", "method": {"name": "r²SCAN, with Bader's analysis of the density", "program": "our DFT code", "known_error": "In our tests on over 100 crystals, our DFT code's and VASP's mean charges of an element differed by 0.01 e in the median, and by about 0.3 e at most, in perchlorates, where our DFT code's match a calculation with all the electrons."}, "notes": ["Sites are numbered by element in the order of the structure's list, and are given only where an element's atoms differ by 0.05 e or more.", "A Bader charge is not an oxidation state: in a salt it's usually smaller, and in an alloy it also counts how the atoms share the space.", "Our own script averages the atoms' charges, and gives any maximum of the density on a bond between two like atoms of a non-metal or metalloid to those atoms.", "Electrons between the atoms, as in an electride, count as an atom's unless the density has a maximum there."], "caution": "The crystal's structure or ground state is in some doubt; see the notes after the results.", "structure": {"cell": {"a": 6.908, "c": 4.108}, "sites": [["Lu", "3f", 0.4188, 0, 0], ["Ag", "3g", 0.7488, 0, 0.5], ["Si", "1a", 0, 0, 0], ["Si", "2d", "1/3", "2/3", 0.5]], "relaxed_in": "r²SCAN", "starting_structure": "a calculated one from the Materials Project"}, "values": {"mean_charges_e": {"Lu": 1.63, "Ag": -0.54, "Si": -1.09}, "charges_of_unlike_sites_e": {"Si1": -0.74, "Si2": -1.26}, "mean_basin_volumes_Å3": {"Lu": 14.9, "Ag": 20.0, "Si": 21.7}}, "ground_state": {"method": "r²SCAN", "program": "our DFT code", "energy_above_hull_meV_per_atom": 0, "magnetic_order": "none"}, "notes_on_the_results": {"notes": ["The remaining notes are on the crystal's structure and ground state.", "Learned potentials relaxed some other structures of this formula and put them higher, and DFT didn't calculate them, so one may still be lower."]}, "run_times": {"this_property": ["Our DFT code, r²SCAN single point with Bader charges (9 atoms, 588 k-points): 33 s on 4 vCPUs (AMD EPYC)."]}}